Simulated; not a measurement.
{"formula": "CaPt2O4", "space_group": "P4_2/mmc", "property": "magnetic moments under pressure", "method": {"name": "r²SCAN, from cells of slightly less and more volume with the shape and atoms relaxed, at 0 K", "program": "dft", "known_error": "In our tests of r²SCAN on three strongly magnetic metals, the net moment's fall with pressure was within 12% of the measured one in two of them, but three times too small in YFe₂, and in 29 crystals whose d ln m/d ln V was 1 or more, another meta-GGA found no magnetic order in half, and typically differed by a factor of two in the rest."}, "notes": ["The values leave out spin–orbit coupling.", "The remaining notes are on the crystal's structure and ground state.", "Without a U, r²SCAN can turn an insulating oxide or halide with moments into a metal.", "r²SCAN can give a metal moments that are too large, or that the real one lacks, and can choose the wrong order."], "caution": "The crystal's structure or ground state is in some doubt; see the notes after the results.", "structure": {"cell": {"a": 5.708, "c": 5.669}, "sites": [["Ca", "2c", 0, 0.5, 0], ["Pt", "4j", 0.2414, 0, 0], ["O", "8n", 0.2426, 0.2426, 0.25]], "relaxed_in": "r²SCAN", "starting_structure": "a calculated one from the Materials Project"}, "values": {"log_moment_slope_with_log_volume": 1.2, "hydrostatic_bulk_modulus_GPa": 83.2}, "ground_state": {"method": "r²SCAN", "program": "dft", "energy_above_hull_meV_per_atom": 119, "magnetic_order": "ferromagnetic", "kind_of_order_is_decided_in_this_method": false}, "notes_on_the_results": {"notes": ["With 2% less and more volume (steps of 0.02 in ln V), and the shape and atoms relaxed, in the same magnetic order, the pressure changes by +1.79 and −1.54 GPa, which is a bulk modulus of 83.2 GPa. Each 1% of volume changes a by 0.46% and c by 0.08%.", "The integral of the spin density's size, which is 0.08 μB per atom, changes by −2.29% when squeezed and by +2.50% when stretched, so d ln m/d ln V is 1.20. The net moment changes by −0.013 and +0.014 μB per formula unit.", "The remaining notes are on the crystal's structure and ground state.", "The magnetic order is undecided, since the lowest states are too close to rank with confidence.", "The moments vanish in a run with spin–orbit coupling, so the magnetic order that is given may exist only without it."]}, "run_times": {"this_property": ["r²SCAN relaxation in a fixed cell, 5 runs (14 atoms, 432 k-points, spin-polarised): from 14 s (1 step) to 34 s (4 steps) on 16 vCPUs, summing to 1.9 min."]}}